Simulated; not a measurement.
{"title": "Mg(C₅H₅)₂(g) → MgC₅H₅* + C₅H₅*, at two top atoms that face each other across a trough (bare Al and bare N) on AlN(11-20)", "sort": "dissociative adsorption", "process": "epitaxy on AlN from the vapour, or its doping, pretreatment or contamination", "equation": "Mg(C₅H₅)₂(g) → MgC₅H₅* + C₅H₅*", "surface": "AlN(11-20): the unreconstructed a-plane. It is clean. The site is two top atoms that face each other across a trough (Al and N), which are bare. In the equation, * marks a group on the surface.", "molecules": ["magnesocene"], "series": [{"series": "dissociative adsorption, as the crystal changes (reaction: Mg(C₅H₅)₂(g) → MgC₅H₅* + C₅H₅*; face: (11-20); cover of the other sites: none; site: two top atoms that face each other across a trough)", "what_changes": "the crystal", "here": "AlN, at two top atoms that face each other across a trough (bare Al and bare N)"}, {"series": "dissociative adsorption, as the face changes (reaction: Mg(C₅H₅)₂(g) → MgC₅H₅* + C₅H₅*; crystal: AlN; cover of the other sites: none; at two top atoms that face each other across a trough (bare Al and bare N))", "what_changes": "the face", "here": "(11-20)"}, {"series": "dissociative adsorption, as the site changes (reaction: Mg(C₅H₅)₂(g) → MgC₅H₅* + C₅H₅*; crystal: AlN; face: (11-20); cover of the other sites: none)", "what_changes": "the site", "here": "at two top atoms that face each other across a trough (bare Al and bare N)"}], "method": {"slab": "The slab has 5 atomic layers, and was built at the bulk's r²SCAN+rVV10 lattice constants. Its lowest layer is held, as is the underside's ending of H. The top's reconstruction and cover were chosen, and weren't tested against others. For this record DFT relaxed all but the 32 held atoms of the slab's 96 (Al₄₀N₄₀H₁₆), in a periodic cell of 10.75 by 9.95 Å at 90° (1.07 nm²) that is 27.5 Å high.", "dft": "Plane-wave PAW DFT in our DFT code, with a cutoff of 510 eV (around which the plane waves fade out), a 2×2 mesh of k-points shifted from Γ by 0.5 and 0.5 of a step, Gaussian smearing of 0.02 eV and a dipole correction. Each gas is one molecule in a box, at the same cutoff. Structures were converged on r²SCAN+rVV10's own forces, to 0.03 eV/Å unless a doubt says otherwise, by our optimiser, in which a learned potential only chooses the next point. Each energy is then a single point with a search for lower electronic states, magnetic ones included. The values in HSE06-D3(BJ), rev-vdW-DF2, RPBE and ωB97M-V are such single points on r²SCAN+rVV10's structures, and not those methods' own minima or saddles. RPBE has no dispersion term, so can put a state that dispersion binds, as it does a large adsorbed molecule, far too high.", "search": "Paths were searched with the potential PET-MAD (PET-MAD-S 1.6, learned from r²SCAN without spin), with D3(BJ) added. From 2 choices of reacting atoms it relaxed 116 poses with the bonds half made, tried to climb from 23 of them to saddles, and drove the bonds from 26 other starts, and found 20 paths, repeats included. The choices were of these sorts: MgC₅H₅ goes to the Al atom and C₅H₅ to the N atom; MgC₅H₅ goes to the N atom and C₅H₅ to the Al atom. 6 of the lowest paths were then tried in DFT. The record gives one that runs downhill from the gas if there is one, and otherwise the lowest, preferring those without side reactions. A lower path, or another reaction altogether, may exist. Any barrier between the gas and the path's start wasn't searched for in DFT.", "warnings": "The optimiser's points go through the program's interface for dynamics, which can warn of a trajectory's energy whenever the search jumps to an unrelated structure. A real change of electronic state at a given structure shows against its single point, and is then listed as a doubt."}, "known_errors": ["This sort of step missed our check against measurements. Against 3 measured activation energies of hydrides' and HCl's sticking on Si(001) and Ge(001), with zero-point terms added and the lowest of our mechanisms for each, r²SCAN+rVV10 was off by 0.33 eV on average (98% of their mean size), and too low in each. On the same structures the error was 0.26 eV (77%) in HSE06-D3(BJ), 0.21 eV (62%) in rev-vdW-DF2, 0.19 eV (57%) in RPBE. An apparent activation energy of sticking is only a rough measure of the saddle's energy from the gas.", "In 94 random steps of this kind, a second search with two to four times the tries found a path more than 0.1 eV lower, or one with no barrier, in 6, where barriers averaged 1.0 eV. Six slower ones hadn't ended, and neither search can find a mechanism that wasn't among its routes.", "On our structures, mostly of non-metals, VASP's single points repeated 133 of r²SCAN+rVV10's barriers to 0.008 eV on average (1% of their mean size), and 159 reaction energies to 0.012 eV (1%). A finer k-mesh moved such values by under 0.01 eV on average (under 1%), and by 0.17 eV at most.", "Energies are electronic ones, extrapolated to no smearing, with no zero-point, thermal or entropy terms and no spin–orbit coupling. They hold for this slab and coverage, and the slab's size wasn't varied for this case."], "doubts": ["Some of these results are doubtful; see the notes after them."], "reacting_bonds": {"site_and_mechanism": "MgC₅H₅ goes to the N atom and C₅H₅ to the Al atom", "bonds_to_form": ["Mg97–N4", "C98–Al10"], "bonds_to_break": ["Mg97–C98", "Mg97–C99", "Mg97–C100", "Mg97–C101", "Mg97–C102"]}, "outcome": "No stable product was found. The atoms were dragged into the product's bonding, and fell out of it when they were let go.", "values": [{"quantity": "barrier", "definition": "No saddle was found, in r²SCAN+rVV10. The other methods didn't test that.", "eV": null}, {"quantity": "adsorption energy", "definition": "The energy of the adsorbed complex less that of the reactants apart. It's negative where the gas binds, before it reacts. In that state a ligand has slipped on its centre (Mg97–C108, Mg97–C111 and Mg97–C112 parted). Only places near the reacting sites were searched.", "eV": {"r²SCAN+rVV10": -1.98, "HSE06-D3(BJ)": -2.33, "rev-vdW-DF2": -1.81, "RPBE": -0.22, "ωB97M-V": -2.03}, "agreement": "The slab's 4 methods with dispersion agree on the sign, and span 0.52 eV, or 26% of r²SCAN+rVV10's value. RPBE, without dispersion, has the same sign as r²SCAN+rVV10."}], "states": {"about": "All of these are r²SCAN+rVV10's, unless a key names another method. An atom's number is its place in the cell, and a bonded neighbour is any atom within about 1.3 times the sum of the covalent radii, which at a saddle can be a mere contact. Energies count from the surface before the step, with any arriving gas far away. A slab's gap and edges are those of the whole thin slab at its k-points, surface states and underside included, so they aren't the material's own. Those points omit Γ, so they can overstate even the slab's gap, and serve only to compare states. Where a molecule has no bound empty level, its LUMO is a state of its box. The dipole is the whole cell's, and is positive where its positive end is on top.", "in_order": [{"state": "the surface before the step", "is": "a minimum", "bonded_neighbours_Å": {"N4": "Al2 1.78, Al5 1.79, Al22 1.85", "Al10": "N12 1.78, N7 1.79, N24 1.85"}, "bader_charges_e": {"N4": -2.44, "Al10": 2.44}, "gap_eV": {"r²SCAN+rVV10": 4.05, "HSE06-D3(BJ)": 4.75}, "band_edges_from_the_vacuum_eV": {"r²SCAN+rVV10": {"highest_filled": -6.04, "lowest_empty": -1.99}, "HSE06-D3(BJ)": {"highest_filled": -6.51, "lowest_empty": -1.76}}, "dipole_e_Å": 0.8}, {"state": "the arriving gas", "is": "a molecule of MgC₁₀H₁₀", "lengths_Å": {"Mg97–C98": 2.32, "Mg97–C99": 2.32, "Mg97–C100": 2.32, "Mg97–C101": 2.32, "Mg97–C102": 2.32}, "bonded_neighbours_Å": {"Mg97": "10 C at 2.32 to 2.32", "C98": "H103 1.08, C102 1.42, C99 1.42, Mg97 2.32", "C99": "H104 1.08, C100 1.42, C98 1.42, Mg97 2.32", "C100": "H105 1.08, C99 1.42, C101 1.42, Mg97 2.32", "C101": "H106 1.08, C102 1.42, C100 1.42, Mg97 2.32", "C102": "H107 1.08, C98 1.42, C101 1.42, Mg97 2.32"}, "bader_charges_e": {"Mg97": 1.71, "C98": -0.2, "C99": -0.2, "C100": -0.2, "C101": -0.2, "C102": -0.2}, "homo_lumo_gap_eV": {"r²SCAN+rVV10": 5.24, "HSE06-D3(BJ)": 5.37}}, {"state": "the adsorbed complex", "is": "a minimum off the path, the lowest that was found with the gas whole, which may lie at another site", "energy_eV": -1.98, "lengths_Å": {"Mg97–C98": 2.56, "Mg97–C99": 2.56, "Mg97–C100": 2.46, "Mg97–C101": 2.38, "Mg97–C102": 2.43, "Mg97–N7": 2.04, "C99–Al5": 2.2}, "bonded_neighbours_Å": {"Al5": "N4 1.81, N7 1.87, N19 1.88, C99 2.20", "N7": "Al10 1.83, Al5 1.87, Al25 1.92, Mg97 2.04", "Mg97": "N7 2.04, C109 2.29, C101 2.38, C102 2.43, C100 2.46, C110 2.49, C99 2.56, C98 2.56", "C98": "H103 1.08, C102 1.39, C99 1.44, Mg97 2.56", "C99": "H104 1.11, C98 1.44, C100 1.44, Al5 2.20, Mg97 2.56", "C100": "H105 1.08, C101 1.39, C99 1.44, Mg97 2.46", "C101": "H106 1.08, C100 1.39, C102 1.43, Mg97 2.38", "C102": "H107 1.08, C98 1.39, C101 1.43, Mg97 2.43"}, "bader_charges_e": {"Al5": 2.47, "N7": -2.5, "Mg97": 1.7, "C98": -0.14, "C99": -0.54, "C100": -0.18, "C101": -0.18, "C102": -0.18, "sum over the atoms from the gas": -0.04}, "gap_eV": {"r²SCAN+rVV10": 3.43, "HSE06-D3(BJ)": 4.21}, "dipole_e_Å": 1.06, "other_bonds_since_the_reactants": "Al5–C99, N7–Mg97 and Al13–C108 formed, and Mg97–C108, Mg97–C111 and Mg97–C112 parted"}, {"state": "the path's start", "is": "a minimum", "energy_eV": -1.92, "lengths_Å": {"Mg97–N4": 2.08, "C98–Al10": 2.87, "Mg97–C98": 2.64, "Mg97–C99": 2.45, "Mg97–C100": 2.37, "Mg97–C101": 2.49, "Mg97–C102": 2.61}, "other_bonds_since_the_reactants": "Al2–C109 and Al10–C99 formed, and Mg97–C108, Mg97–C109 and Mg97–C110 parted"}, {"state": "the path's end", "is": "no minimum, but the point to which the atoms were dragged", "energy_eV": -1.53, "lengths_Å": {"Mg97–N4": 1.99, "C98–Al10": 2.55, "Mg97–C98": 4.02, "Mg97–C99": 3.46, "Mg97–C100": 2.76, "Mg97–C101": 3.0, "Mg97–C102": 3.75}, "other_bonds_since_the_reactants": "Al2–C109 and Al10–C99 formed"}]}, "structures": {"about": "Positions in Å of the reacting groups and the atoms that hold them, with the vacuum along +z. The slab is periodic in its plane, so two bonded atoms may be printed a cell apart. The minima and saddles are r²SCAN+rVV10's.", "the path's start": "Al2 6.18 0.03 13.57; N4 6.28 1.91 13.63; Al5 4.61 2.59 13.29; N7 4.47 4.35 13.47; Al10 6.16 5.05 13.45; N12 6.21 6.85 13.43; Al22 7.19 2.49 12.04; N24 7.17 4.38 12.00; Mg97 6.82 2.47 15.57; C98 5.93 4.84 16.31; C99 7.15 4.90 15.55; C100 8.16 4.26 16.35; C101 7.56 3.81 17.53; C102 6.17 4.12 17.48; H103 4.97 5.23 15.99; H104 7.43 5.75 14.93; H105 9.21 4.24 16.10; H106 8.05 3.29 18.34; H107 5.44 3.86 18.23; C108 5.84 -0.17 16.30; C109 6.88 -0.67 15.45; C110 8.10 -0.08 15.91; C111 7.81 0.79 16.95; C112 6.39 0.74 17.19; H113 4.80 -0.45 16.23; H114 6.84 -1.65 14.95; H115 9.08 -0.27 15.48; H116 8.54 1.33 17.53; H117 5.86 1.26 17.98"}, "notes_on_the_results": {"doubts": ["In the adsorbed complex the molecule comes within 2.7 Å of its periodic image, so the values are those of a crowded layer.", "The path starts where Mg97–C109 parted already. No path up to there was converged, so a higher saddle may come first."]}, "run_times": ["relaxations with the learned potential PET-MAD and D3(BJ) (96 atoms): 39 s on 8 vCPUs (AMD EPYC).", "search for the step's paths with the learned potential PET-MAD and D3(BJ) (117 atoms): 11,294 s on 16 vCPUs (AMD EPYC).", "r²SCAN+rVV10 relaxation in our DFT code, with the learned potential PET-MAD choosing the steps, 5 runs (96 to 117 atoms): 40 to 169 s each on 16 vCPUs (AMD EPYC).", "r²SCAN+rVV10 single point in our DFT code, with a search for lower electronic states, 7 runs (96 to 117 atoms): 60 to 185 s each on 16 vCPUs (AMD EPYC).", "r²SCAN+rVV10 relaxation of a molecule in our DFT code, with the learned potential PET-MAD choosing the steps (21 atoms): 46 s on 8 vCPUs (AMD EPYC).", "r²SCAN+rVV10 single point of a molecule in our DFT code, with a search for lower electronic states (21 atoms): 45 s on 8 vCPUs (AMD EPYC).", "r²SCAN+rVV10 search for saddles and their ends in our DFT code, with the learned potential PET-MAD choosing the steps (117 atoms): 1,993 s on 16 vCPUs (AMD EPYC).", "rev-vdW-DF2 single point of a molecule in our DFT code, with a search for lower electronic states (21 atoms): 21 s on 8 vCPUs (AMD EPYC).", "RPBE single point of a molecule in our DFT code, with a search for lower electronic states (21 atoms): 12 s on 8 vCPUs (AMD EPYC).", "HSE06-D3(BJ) single point of a molecule in our DFT code, with a search for lower electronic states (21 atoms): 11 s on one H200.", "ωB97M-V single point of a molecule in our DFT code, with a search for lower electronic states (21 atoms): 17 s on one H200.", "rev-vdW-DF2 single point in our DFT code, with a search for lower electronic states, 2 runs (96 to 117 atoms): 49 to 71 s each on 16 vCPUs (AMD EPYC).", "RPBE single point in our DFT code, with a search for lower electronic states, 2 runs (96 to 117 atoms): 36 to 55 s each on 16 vCPUs (AMD EPYC).", "HSE06-D3(BJ) single point in our DFT code, with a search for lower electronic states, 2 runs (96 to 117 atoms): 13 to 22 s each on one H200.", "ωB97M-V single point in our DFT code, with a search for lower electronic states, 2 runs (96 to 117 atoms): 34 to 41 s each on one H200.", "r²SCAN+rVV10 force constants by finite differences in our DFT code, 2 runs (96 to 117 atoms): 423 to 1,151 s each on 16 vCPUs (AMD EPYC).", "r²SCAN+rVV10 force constants by finite differences in our DFT code (21 atoms): 207 s on 8 vCPUs (AMD EPYC).", "search for the lowest product with the learned potential PET-MAD and D3(BJ) (117 atoms): 643 s on 16 vCPUs (AMD EPYC)."]}